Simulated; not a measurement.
{"formula": "Ag2MgSiS4", "space_group": "I-4", "property": "point defect", "of": {"defect": "S vacancy"}, "method": {"name": "DD-RSH-CAM supercell at one k-point, with the atoms held where r²SCAN left them after a search in PBEsol, and corrected for its size", "program": "VASP 6.6.1, with our DFT code for the band gap and the permittivities, and pydefect 0.10.1 for the correction", "known_error": "Seven anion vacancies' levels were 0.2 eV from measured ones on average."}, "notes": ["Charges from +2 to −2 were calculated, in a supercell of 48 atoms whose images lie 10.5 Å apart. There, at one mean-value k-point, away from Γ, VASP relaxed 13 defect structures with PBEsol, and then, with r²SCAN, the best at each charge that the defect held. A relaxation stops, often at its first step in the second functional, once it is predicted to gain under 4 meV more in the first or 8 meV in the second, and that gain is counted. One that runs out of steps may have up to 50 meV left. The size correction (after Kumagai and Oba) uses a static permittivity of 7.3 to 7.9 by axis.", "Only the nearest neighbours are listed, so longer bonds may be left out.", "The remaining notes are on the crystal's structure and ground state.", "r²SCAN puts Cu's and Ag's filled d levels too high, so such a compound's gap is typically 0.6 to 1.1 eV too narrow, and can close."], "structure": {"cell": {"a": 5.714, "c": 10.617}, "sites": [["Ag", "2a", 0, 0, 0], ["Ag", "2c", 0, 0.5, 0.25], ["Mg", "2b", 0, 0, 0.5], ["Si", "2d", 0, 0.5, 0.75], ["S", "8g", 0.2088, 0.276, 0.6348]], "relaxed_in": "r²SCAN", "starting_structure": "a calculated one from the Alexandria database"}, "values": {"host_band_gap_eV": 3.63, "stable_charges": [2, 0, -1], "transition_levels": [{"charges": "+2/0", "above_valence_band_eV": 1.29, "below_conduction_band_eV": 2.33}, {"charges": "0/-1", "above_valence_band_eV": 3.15, "below_conduction_band_eV": 0.48}]}, "ground_state": {"method": "r²SCAN", "program": "our DFT code", "energy_above_hull_meV_per_atom": 6, "magnetic_order": "none"}, "notes_on_the_results": {"notes": ["VASP then ran DD-RSH-CAM on five of the defect's structures and on the perfect cell, with the atoms held. Those are the states that were stable in r²SCAN or might become so, and the hybrid hasn't tested any other charge. The valence-band top is the perfect cell's highest level, moved by r²SCAN's step from its k-point to the true top, and the gap of 3.6 eV is DD-RSH-CAM's by our DFT code. DD-RSH-CAM's share of exact exchange falls from 100% at short range to 19% at long range, which is the inverse of the crystal's electronic permittivity, and is half way between at 0.4 Å.", "As the Fermi level rises through the gap, the defect's charge goes from +2 to 0, then −1. (+2/0) lies 1.29 eV above the valence-band top and 2.33 eV below the conduction-band bottom. It takes more than one electron at once (negative U), and there the charge +1 lies 0.42 eV higher. (0/−1) lies 3.15 eV above the valence-band top and 0.48 eV below the conduction-band bottom.", "Counting from the valence-band top, the study from r²SCAN's energies, in HSE06's gap of 2.9 eV, has (+2/0) at 0.79 eV; (0/−1) at 2.56 eV. That puts (+2/0) 2.14 eV and (0/−1) 0.37 eV below HSE06's conduction-band bottom.", "At a charge of +2, its nearest Si (at first 2.14 Å away) moves about 0.8 Å outwards, its nearest Mg (at first 2.44 Å away) moves about 0.9 Å outwards, and its 2 nearest Ag (at first 2.54 to 2.60 Å away) move about 0.65 Å outwards. At a charge of 0, one Ag atom nearby moves 1.4 Å towards the site, and then has 1 Si at 2.55 Å, 2 S at 2.73 to 3.03 Å, 1 Mg at 2.94 Å and 1 Ag at 3.09 Å. At a charge of −1, with one unpaired electron and 56% of the atoms' spin on two Ag and one Si, one Ag atom nearby moves 1.4 Å towards the site, and then has 1 Si at 2.51 Å, 1 Ag at 2.73 Å, 1 Mg at 2.85 Å and 1 S at 2.96 Å."]}, "run_times": {"this_property": ["Our DFT code, r²SCAN DFPT permittivity and Born charges with their ground state (8 atoms, 5×5×5 k-mesh, further k-points of its own for the field's response): 17 s on 16 vCPUs (AMD EPYC).", "Our DFT code, RPA@r²SCAN dielectric matrix at one q-point with its ground state (8 atoms, 4 k-points, 723 empty bands, 150 eV screening cutoff): 13 s on 16 vCPUs (Intel Xeon).", "Our DFT code, DD-RSH-CAM single point (8 atoms, 4×4×4 k-mesh): 33 s on 16 vCPUs (Intel Xeon).", "Our DFT code, DD-RSH-CAM's screened stand-in single point with band energies (8 atoms, 4×4×4 k-mesh, bands at 1 k-point): 48 s on 16 vCPUs (Intel Xeon).", "Our DFT code, r²SCAN single point (8 atoms, 4×4×4 k-mesh): 7 s on 4 vCPUs (Intel Xeon).", "Our DFT code, HSE06 single point with band energies (8 atoms, 4×4×4 k-mesh, bands at 1 k-point): 26 s on 16 vCPUs (Intel Xeon).", "Our DFT code, r²SCAN single point with band energies (8 atoms, 5×5×5 k-mesh, bands at 4 k-points): 6 s on 4 vCPUs (Intel Xeon).", "Our DFT code, r²SCAN DFPT Γ-point phonons, permittivity and Born charges with their ground state (8 atoms, 5×5×5 k-mesh, further k-points of its own for the field's response): 38 s on 16 vCPUs (Intel Xeon).", "pydefect, finite-size charge corrections, 18 runs: 2 to 3 s each on 4 vCPUs (AMD EPYC), summing to 44 s.", "Its runs, timed or not, include those on the perfect crystal, and the semilocal search for the defect's structures."]}}